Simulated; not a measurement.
{"material": "amorphous SiO₂/largely crystalline HfO₂ with an oxide layer of Al, at 3.6×10¹⁴ cations/cm²", "family": "thinner and thicker dipole layers between amorphous silica and largely crystalline hafnia", "design": {"dopant": "Al", "codopant": null, "share": 50, "cations": 4}, "added_cations_1e14_per_cm2": {"Al": 3.63}, "method": "Learned potentials made this structure. NEP89 quenched the two films, and PET-MAD relaxed them, and then, with every mass set to 25 u, melted the middle of the stack at 5000 K, held it at 3200 K for 4.5 ps, cooled it to 1400 K in 9 ps and then to 100 K, and relaxed it. r²SCAN at 500 eV (PAW, Γ point, dipole correction) then relaxed it for up to 12 steps, towards 0.12 eV/Å. Atoms tagged 0 stayed where the potentials put them, and those tagged 2 moved as one body. The undoped stacks' and crystalline oxides' values were calculated beforehand in the DFT code, with the same PAW files. A threshold shift is the vacuum step of a blank, which is the same stack with a layer of HfO₂, less this stack's. The blank's layer has as many cations as this one. What HSE06 adds to the blank is taken from a blank with eight. No cell was tested for whether bonds still join the silica to the hafnia.", "check_against_measurements": "At this dose the method failed its check. With La, Al and Y, mean shifts from the blank were 0.165 V off, where predicting no shift gives 0.166, though the three came out in the measured order. From the stack with no layer, which wasn't the check's zero, they were 0.05 V off. The measured values were interpolated or scaled from other doses, and the other elements and quantities are unchecked at this one. Measured with Al alone, in other stacks: +40 mV for each 10¹⁴/cm² (Suarez-Segovia et al., IEEE Electron Device Letters), and +0.12 V for 0.56 nm of its oxide (Zheng et al., IEEE Transactions on Electron Devices, 2022).", "limits": "There is no silicon channel, gate metal or fixed charge, and the layer was put at the interface by hand. The potentials have no explicit long-range electrostatics. PET-MAD's energies favour large dipoles more than r²SCAN's do, so it probably exaggerates differences between layers. The slab's free faces can set its gap. The melt's height is fixed by an assumed volume for each oxide, which the added thickness mostly repeats.", "note": "This is one small glass. Its step scatters from glass to glass by 0.6 to 1.2 V, depending on the layer, so only the mean of many is a prediction. A state's shares are as the DFT code divides it among the atoms, and another division would give other shares.", "zero_of_the_shifts": "The blank only adds HfO₂ to HfO₂, which should shift nothing, yet its vacuum step lies 0.21 ± 0.05 V from that of the stack with no layer, for an unknown cause. So the zero of these shifts is unsure by about that much, and those from the blank were mostly more negative than the measured ones.", "threshold_shift_of_all_cells_V": {"mean": 0.254, "standard_error": 0.081, "cells": 128, "mean_from_the_stack_with_no_layer": 0.468}, "r2SCAN": {"vacuum_step_hafnia_less_silica_eV": -2.366, "slab_gap_eV": 3.648, "highest_filled_state_shares": {"O": 0.94, "Si": 0.01, "Hf": 0.02, "Al": 0.02}, "lowest_empty_state_shares": {"O": 0.4, "Si": 0.0, "Hf": 0.6, "Al": 0.0}, "threshold_shift_V": 0.529, "largest_force_left_eV_per_angstrom": 0.104, "dopants": {"Al": {"effective_coordination_number": 4.54, "oxygen_bond_angstrom": 1.821, "share_of_its_oxygens_on_Si": 0.16, "share_of_its_oxygens_on_Hf": 0.89}}, "Si_O_Si_bridges": 42, "oxygens_on_one_Si": 12, "O_O_bonds": 0}, "structure_from_the_learned_potentials": {"cell_angstrom": [10.5, 10.5, 27.0], "elements": "O Si Si O O Si Si O O Si O O O O O O Si Si O O O O O Si O O O O O Si O O Si Si Si O O O O O Si O Si O O Si O Si O O O O O O Si Si Si O Si O Si O O O O O Si Si Si O O O O O O O Hf O O Hf Hf O Hf O Hf O O Hf O O O Hf O O Hf O Hf O O Hf O O O O Hf O O O Hf Hf O O O Hf O Hf O Hf O O O Hf O Hf O Hf O O O Hf O O Hf O O Hf O Hf O O O Hf O O O O Al Al Al O O O Al O", "tags": "0111011010010010000011001111000001011000110100110100011000110100110110001221211212112121121222211112112222122112222121112112211212111221221121221111111111", "positions_angstrom": [[3.617, 1.126, 7.188], [1.493, 1.24, 10.593], [7.948, 9.678, 10.933], [7.419, 0.787, 13.689], [2.63, 7.328, 5.361], [6.812, 5.818, 11.439], [0.098, 2.724, 13.002], [6.095, 4.151, 5.598], [7.494, 6.479, 12.738], [1.507, 3.139, 5.984], [9.418, 0.23, 5.815], [1.801, 8.237, 9.733], [2.141, 4.634, 5.745], [0.182, 6.115, 5.807], [5.9, 3.019, 10.05], [10.441, 2.784, 5.652], [6.279, 2.517, 5.788], [1.749, 6.162, 6.137], [7.219, 9.412, 6.667], [8.988, 1.961, 7.738], [1.229, 3.55, 13.828], [8.239, 0.607, 10.155], [2.459, 2.173, 5.087], [8.832, 9.543, 6.768], [6.442, 4.345, 12.188], [4.169, 8.913, 10.438], [0.582, 7.162, 13.616], [2.648, 7.789, 12.15], [9.32, 8.074, 6.371], [2.61, 7.685, 8.457], [4.846, 8.746, 6.128], [6.202, 2.205, 7.387], [6.778, 5.261, 6.589], [6.066, 0.394, 12.946], [9.443, 6.507, 6.743], [0.277, 1.078, 9.551], [8.117, 8.326, 10.035], [1.699, 2.822, 7.579], [9.465, 6.393, 8.374], [7.808, 2.2, 5.337], [2.101, 7.606, 13.661], [5.537, 6.653, 10.883], [3.26, 8.761, 5.904], [9.845, 6.939, 11.246], [5.09, 1.649, 5.072], [9.194, 1.832, 6.113], [2.779, 1.718, 9.71], [2.623, 8.882, 10.973], [9.324, 9.931, 8.266], [7.835, 5.681, 10.215], [3.969, 6.852, 8.77], [2.619, 8.9, 7.382], [6.53, 4.688, 8.088], [1.986, 10.34, 11.305], [5.367, 3.182, 11.579], [3.077, 2.262, 8.215], [6.088, 8.315, 7.034], [6.265, 6.781, 6.544], [8.945, 6.86, 9.914], [0.964, 2.334, 11.641], [3.602, 1.123, 5.557], [9.341, 3.752, 12.84], [8.343, 5.433, 6.244], [1.749, 6.509, 7.745], [6.508, 9.856, 11.708], [4.961, 10.343, 14.025], [5.746, 3.326, 8.465], [9.316, 0.876, 8.942], [4.991, 7.68, 9.755], [5.972, 8.356, 8.667], [3.092, 10.142, 5.054], [4.138, 3.494, 8.315], [10.026, 10.033, 17.251], [0.551, 7.953, 19.922], [0.6, 9.704, 21.877], [9.338, 5.065, 17.287], [1.966, 9.703, 20.402], [3.958, 8.068, 16.324], [2.451, 1.087, 16.25], [7.214, 2.696, 20.421], [2.764, 6.372, 16.508], [5.803, 0.951, 19.932], [0.497, 4.31, 17.808], [4.691, 2.715, 17.487], [9.806, 4.447, 21.513], [8.354, 3.145, 15.291], [8.658, 9.7, 21.942], [0.963, 0.898, 17.72], [2.08, 4.394, 16.446], [8.326, 4.446, 20.134], [4.752, 10.172, 17.19], [7.214, 6.197, 20.42], [3.401, 9.701, 21.937], [8.66, 6.2, 21.942], [1.965, 2.702, 20.4], [9.046, 9.493, 12.159], [5.525, 7.961, 17.695], [6.732, 5.041, 16.018], [1.808, 9.644, 18.32], [7.218, 9.698, 20.416], [6.81, 7.909, 16.233], [1.281, 7.594, 16.191], [5.844, 2.696, 21.893], [5.799, 4.446, 19.934], [1.964, 6.203, 20.402], [3.08, 7.953, 20.118], [1.535, 6.218, 18.279], [8.329, 7.948, 20.129], [9.804, 7.949, 21.512], [3.001, 4.253, 13.684], [6.959, 6.248, 18.272], [5.8, 7.942, 19.934], [8.659, 2.696, 21.946], [9.806, 0.95, 21.511], [5.845, 6.194, 21.893], [0.417, 8.137, 17.806], [0.549, 4.451, 19.921], [5.953, 1.038, 17.855], [2.915, 6.266, 14.32], [8.794, 6.188, 14.836], [0.602, 2.702, 21.878], [3.644, 9.968, 15.462], [10.046, 2.409, 17.463], [4.548, 4.45, 21.514], [5.844, 9.698, 21.883], [5.832, 4.55, 17.702], [4.417, 6.015, 17.71], [3.083, 0.95, 20.116], [6.946, 9.594, 18.32], [4.548, 7.949, 21.514], [7.19, 2.871, 18.195], [9.067, 7.685, 17.273], [8.213, 9.389, 16.506], [3.079, 4.455, 20.118], [0.6, 6.2, 21.879], [9.257, 7.513, 13.174], [0.554, 0.956, 19.92], [4.549, 0.949, 21.513], [2.366, 9.038, 14.333], [7.562, 0.889, 16.62], [8.331, 0.949, 20.126], [7.963, 4.538, 14.07], [3.402, 2.701, 21.929], [3.402, 6.203, 21.934], [8.97, 9.16, 14.634], [3.937, 3.832, 11.967], [8.995, 0.112, 13.587], [3.101, 2.808, 16.593], [8.402, 2.476, 16.849], [10.207, 1.313, 13.676], [1.952, 2.668, 18.27], [5.462, 1.758, 12.29], [8.109, 6.244, 16.622], [3.887, 3.258, 15.021]]}, "structure_after_r2SCAN": {"cell_angstrom": [10.5, 10.5, 27.0], "elements": "O Si Si O O Si Si O O Si O O O O O O Si Si O O O O O Si O O O O O Si O O Si Si Si O O O O O Si O Si O O Si O Si O O O O O O Si Si Si O Si O Si O O O O O Si Si Si O O O O O O O Hf O O Hf Hf O Hf O Hf O O Hf O O O Hf O O Hf O Hf O O Hf O O O O Hf O O O Hf Hf O O O Hf O Hf O Hf O O O Hf O Hf O Hf O O O Hf O O Hf O O Hf O Hf O O O Hf O O O O Al Al Al O O O Al O", "tags": "0111011010010010000011001111000001011000110100110100011000110100110110001221211212112121121222211112112222122112222121112112211212111221221121221111111111", "positions_angstrom": [[3.617, 1.126, 7.188], [1.584, 1.21, 10.563], [8.108, 9.668, 10.886], [7.811, 0.907, 13.492], [2.63, 7.328, 5.361], [6.927, 5.885, 11.479], [0.401, 2.742, 12.951], [6.095, 4.151, 5.598], [7.697, 6.535, 12.741], [1.507, 3.139, 5.984], [9.418, 0.23, 5.815], [1.83, 8.251, 9.741], [2.141, 4.634, 5.745], [0.182, 6.115, 5.807], [6.002, 3.021, 10.028], [10.441, 2.784, 5.652], [6.279, 2.517, 5.788], [1.749, 6.162, 6.137], [7.219, 9.412, 6.667], [8.988, 1.961, 7.738], [1.529, 3.507, 13.848], [8.308, 0.627, 10.15], [2.459, 2.173, 5.087], [8.832, 9.543, 6.768], [6.608, 4.381, 12.19], [4.229, 8.959, 10.38], [0.912, 7.329, 13.633], [2.851, 7.757, 12.074], [9.32, 8.074, 6.371], [2.61, 7.685, 8.457], [4.846, 8.746, 6.128], [6.202, 2.205, 7.387], [6.778, 5.261, 6.589], [6.412, 0.46, 12.878], [9.443, 6.507, 6.743], [0.329, 1.059, 9.561], [8.209, 8.3, 10.016], [1.699, 2.822, 7.579], [9.465, 6.393, 8.374], [7.808, 2.2, 5.337], [2.472, 7.621, 13.639], [5.634, 6.694, 10.903], [3.26, 8.761, 5.904], [10.021, 6.908, 11.175], [5.09, 1.649, 5.072], [9.194, 1.832, 6.113], [2.864, 1.636, 9.674], [2.703, 8.891, 10.947], [9.324, 9.931, 8.266], [7.926, 5.688, 10.246], [3.969, 6.852, 8.77], [2.619, 8.9, 7.382], [6.53, 4.688, 8.088], [2.037, 10.323, 11.32], [5.559, 3.204, 11.566], [3.077, 2.262, 8.215], [6.088, 8.315, 7.034], [6.265, 6.781, 6.544], [9.028, 6.847, 9.9], [1.203, 2.396, 11.566], [3.602, 1.123, 5.557], [9.66, 3.769, 12.714], [8.343, 5.433, 6.244], [1.749, 6.509, 7.745], [6.701, 9.828, 11.709], [5.455, 10.385, 14.062], [5.746, 3.326, 8.465], [9.368, 0.886, 8.93], [5.014, 7.672, 9.753], [5.972, 8.356, 8.667], [3.092, 10.142, 5.054], [4.138, 3.494, 8.315], [10.768, 9.994, 17.113], [1.361, 7.928, 19.766], [1.41, 9.679, 21.72], [10.075, 5.055, 17.098], [2.776, 9.678, 20.245], [4.69, 7.993, 16.183], [3.128, 1.068, 16.145], [8.024, 2.671, 20.264], [3.491, 6.345, 16.377], [6.613, 0.926, 19.775], [1.21, 4.292, 17.646], [5.417, 2.679, 17.304], [10.616, 4.422, 21.356], [8.921, 3.175, 15.18], [9.468, 9.675, 21.786], [1.671, 0.88, 17.595], [2.768, 4.37, 16.268], [9.136, 4.421, 19.977], [5.463, 10.09, 17.133], [8.024, 6.172, 20.264], [4.211, 9.676, 21.78], [9.47, 6.175, 21.786], [2.775, 2.677, 20.243], [9.292, 9.493, 12.028], [6.242, 7.933, 17.566], [7.318, 5.036, 15.905], [2.572, 9.628, 18.158], [8.028, 9.673, 20.259], [7.53, 7.857, 16.137], [2.02, 7.59, 16.073], [6.654, 2.671, 21.736], [6.609, 4.421, 19.777], [2.774, 6.178, 20.245], [3.89, 7.928, 19.961], [2.288, 6.19, 18.129], [9.139, 7.923, 19.972], [10.614, 7.924, 21.355], [3.302, 4.218, 13.676], [7.726, 6.192, 18.138], [6.61, 7.917, 19.777], [9.469, 2.671, 21.789], [10.616, 0.924, 21.354], [6.655, 6.17, 21.736], [1.148, 8.113, 17.675], [1.359, 4.426, 19.764], [6.679, 1.001, 17.686], [3.324, 6.257, 14.207], [9.276, 6.143, 14.667], [1.412, 2.677, 21.721], [4.213, 9.893, 15.445], [10.761, 2.394, 17.321], [5.357, 4.425, 21.358], [6.654, 9.674, 21.727], [6.525, 4.512, 17.602], [5.131, 5.986, 17.625], [3.893, 0.925, 19.959], [7.707, 9.58, 18.181], [5.358, 7.924, 21.358], [7.932, 2.836, 18.062], [9.816, 7.642, 17.114], [8.939, 9.358, 16.418], [3.889, 4.43, 19.962], [1.41, 6.175, 21.722], [9.581, 7.519, 13.064], [1.364, 0.931, 19.764], [5.359, 0.924, 21.356], [2.948, 9.031, 14.259], [8.295, 0.864, 16.47], [9.141, 0.924, 19.969], [8.32, 4.529, 13.983], [4.212, 2.676, 21.772], [4.212, 6.178, 21.777], [9.396, 9.208, 14.484], [4.113, 3.832, 11.92], [9.338, 0.136, 13.428], [3.805, 2.77, 16.443], [9.114, 2.463, 16.693], [10.562, 1.304, 13.595], [2.709, 2.657, 18.117], [5.699, 1.782, 12.272], [8.79, 6.227, 16.479], [4.447, 3.221, 14.827]]}, "run_times": ["melt and quench of 2 cells with the learned potential PET-MAD, 64 runs (154 atoms): 1,910 to 7,190 s each on 4 vCPUs (AMD EPYC, Intel Xeon).", "r²SCAN relaxation, 128 runs (154 atoms): 103 to 840 s each on 16 vCPUs (AMD EPYC, Intel Xeon).", "HSE06 single point, 4 runs (154 atoms): 361 to 595 s each on 16 vCPUs (AMD EPYC)."]}